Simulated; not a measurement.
{"formula": "CaCo5Ge3", "space_group": "Cmcm", "property": "magnetic ground state among collinear orders", "method": {"name": "r²SCAN", "program": "dft", "known_error": "On metals of V to Ni other than oxides and halides in our tests, it told rightly whether a magnet has a net moment or is an antiferromagnet in 82 of 96, made strong magnets' net moments 14% too large on average, and gave moments to 13 of 22 that have no magnetic order. Its competing phases and elements may have used any of our builds. Put on one zero, their energies agreed within 0.13 meV per atom in nine of ten, but about one magnetic run in fifty ended in another state."}, "notes": ["The moments are spins alone, and a site's is that within a sphere whose radius is about 0.4 of its atom's shortest bond.", "A label such as Co1 counts that element's sites, in the structure's order.", "The polarisation is averaged over about 0.1 eV.", "Moments that are too large can reverse the polarisation's sign, as they do in iron.", "r²SCAN puts the magnetic metals Cr, Fe and Co too low in energy beside many of their compounds, so one that has been made can seem unstable, most of all where that element is among its competing phases.", "In our tests r²SCAN made most magnetic metals' net moments too large, a few by over half. A weak moment can be several times too large, and even a large one may not be real."], "caution": "Some of these results are doubtful; see the notes after them.", "structure": {"cell": {"a": 3.948, "b": 12.532, "c": 10.686}, "sites": [["Ca", "4c", 0, 0.2021, 0.25], ["Co", "4a", 0, 0, 0], ["Co", "8f", 0, 0.1839, 0.555], ["Co", "8f", 0, 0.4619, 0.1397], ["Ge", "4c", 0, 0.9034, 0.25], ["Ge", "8f", 0, 0.3654, 0.5505]], "relaxed_in": "r²SCAN", "starting_structure": "a calculated one from the Alexandria database"}, "values": {"magnetic_order": "ferromagnetic", "kind_of_order_is_decided_in_this_method": true, "net_moment_μB_per_formula_unit": 5.83, "magnetisation_T": 0.51, "site_moments_μB": {"Co1": 1.99, "Co2": 0.79, "Co3": 1.39, "Ge1": -0.03}, "spin_polarisation_at_fermi_level_percent": 1, "list_of_orders": [{"order": "parallel spins", "energy_meV_per_magnetic_atom": 0}, {"order": "spins opposed in none of the Co3–Co3 pairs at 2.36 Å, none of the Co1–Co3 pairs at 2.52 Å, all of the Co2–Co2 pairs at 2.83 Å and all of the Co2–Co3 pairs at 4.06 Å", "energy_meV_per_magnetic_atom": 7.3}, {"order": "spins opposed in none of the Co3–Co3 pairs at 2.36 Å, half of the Co1–Co3 pairs at 2.52 Å, half of the Co2–Co2 pairs at 2.83 Å and all of the Co2–Co3 pairs at 4.06 Å", "energy_meV_per_magnetic_atom": 17.3}, {"order": "spins opposed in all of the Co3–Co3 pairs at 2.36 Å, none of the Co1–Co3 pairs at 2.52 Å, none of the Co2–Co2 pairs at 2.83 Å and none of the Co2–Co3 pairs at 4.06 Å", "energy_meV_per_magnetic_atom": 65}]}, "ground_state": {"method": "r²SCAN", "program": "dft", "energy_above_hull_meV_per_atom": 69}, "notes_on_the_results": {"notes": ["By their coarse meshes of k-points, the list's energies can be several meV off.", "This is the lowest state found from 27 collinear starts. The list's distances and energies, per Co, are from rougher runs with fewer k-points, on the structure relaxed from parallel spins. With the two compared states relaxed and with the full k-points, the best other state lies 5.9 meV per Co higher. The list leaves out further states, from +29 up."]}}